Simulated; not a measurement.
{"subject": "Segregation of Ti in place of Si to the coincidence interface of Si-terminated CoSi2(111) with Ta-terminated WC-type TaN(0001)", "series": ["Guests in place of Si at the coincidence interface of Si-terminated CoSi2(111) with Ta-terminated WC-type TaN(0001), in which the guest changes", "Ti in place of Si at the interfaces of CoSi2 (fluorite), in which the other material or the faces that meet changes"], "method": "Plane-wave PAW r²SCAN, at a cutoff of 510 eV, with no spin–orbit coupling, zero-point energy or entropy. The periodic cell has 189 sites and one guest for every 0.86 nm² of the interface, 9.9 Å from its images. Its size is fixed, and its second interface, whose atoms are held, is 15.5 Å away across the CoSi2. The learned potential PET-MAD proposed forms at the interface from 78 starts. r²SCAN relaxed 7 of those forms, mostly the likeliest to be lowest. The perfect crystal, in a cell of 96 sites, was searched likewise. Throughout, the perfect crystal included, the guest replaces one Si atom. It may prefer another sort of site, which isn't compared here. A guest beside a vacancy wasn't tried, and a large one may lie lower there. Nor was it tried on the sites of the TaN or inside that, where it may lie lower. Relaxations ran to 0.015 eV/Å, looser than the program's default, on 4 k-points with a Gaussian smearing of 0.25 eV. Each energy is a single point on 24 k-points, at a smearing of 0.15 eV, with a search for lower electronic states, extrapolated to no smearing. In those the program solves a few k-points and interpolates to the rest, which isn't its default, and the search's trials take a coarser mesh. The other cells' meshes are about as dense. The other methods are such single points on r²SCAN's lowest structures, scaled to their own volume of CoSi2: PBEsol (480 eV, lengths × 0.9993) and RPBE (480 eV, lengths × 1.0144). Neighbours are an element's atoms up to 1.25 times as far as its nearest. A Bader charge is left out where the program warned that the basins are ill-defined. A segregation energy is a form's energy less that of the guest's lowest form in the perfect crystal, so a negative one means that the interface binds it. Whether the guest would dissolve or precipitate isn't tested.", "known_errors": "In our tests on 6 cases at interfaces, twice the area moved the lowest segregation energy by 0.04 eV on average (8% of the mean size, and at most 0.11 eV), and the change in the work of separation by 0.07 eV on average (8% of the mean size, and at most 0.18 eV). Harder searches on other potentials found a form over 0.05 eV lower, in the bulk or at the interface, in none of 20 random cases, and on the faces in 4 of 20. None of those tests had a compound wire or SiO2. ", "lab_check": "Too few measurements could be compared to pass or fail our segregation energies at interfaces. Against the only one, a loosely measured enthalpy at Al's interface with Al₂O₃, r²SCAN bound the guest too weakly, by 57% of the measured size.", "clean_interface": {"method": "r²SCAN", "surface_cells_of_wire_and_partner": [7, 12], "angle_between_their_shortest_lattice_vectors_deg": 10.9, "wire_strain_percent": 0, "partner_principal_strains_percent": [-2.2, -2.2], "wire_thickness_A": 15.5, "partner_thickness_A": 11.0, "wire_atoms_in_a_full_layer": 21, "wire_atoms_added_at_the_interface": 0, "wires_outer_layers": [{"atoms": 21, "spacing_from_the_partners_first_layer_A": 2.78}], "pairs_across_the_interface": {"Co-N": {"shortest_A": 3.96}, "Co-Ta": {"shortest_A": 2.75, "within_3.55_A": {"pairs_per_nm2": 21.0, "mean_A": 3.06}}, "Si-N": {"shortest_A": 3.57}, "Si-Ta": {"shortest_A": 2.42, "within_3.37_A": {"pairs_per_nm2": 25.7, "mean_A": 2.79}}}, "a_layer_of_the_wire": "It has 3 planes, over which its values are means. The outermost plane is 2.15 Å from the partner's first layer.", "work_of_separation_J_m2": 3.88, "work_of_parting_one_layer_within_the_wire_J_m2": 2.96, "found_by": "learned potentials' searches over translations and the number of the wire's formula units, with the lowest forms relaxed in r²SCAN. The orientation and termination were chosen, and the interface was kept sharp."}, "in_the_perfect_crystal": [{"form": "in place of Si", "r²SCAN": {"site_without_the_guest": {"neighbours": "4 Co at a mean 2.30 Å and 6 Si at a mean 2.66 Å", "Voronoi_volume_A3": 13.5}, "guest_to_neighbours_A": {"Co": [2.34, 2.35, 2.35, 2.35], "Si": [2.69, 2.69, 2.69, 2.69, 2.69, 2.69]}, "guest_Voronoi_volume_A3": 14.1, "largest_move_of_the_host_A": 0.05, "guest_Bader_charge_e": 1.43, "guest_Hirshfeld_moment_muB": 0.0}, "PBEsol": {"guest_Hirshfeld_moment_muB": 0.0}, "RPBE": {"guest_Hirshfeld_moment_muB": 0.0}}], "at_the_interface": [{"form": "in place of Si, 2.4 Å from the plane", "such_places_per_nm2": 1.17, "r²SCAN": {"site_without_the_guest": {"neighbours": "4 Co at a mean 2.32 Å and 6 Si at a mean 2.68 Å", "Voronoi_volume_A3": 13.5}, "guest_off_that_site_A": 0.31, "guest_to_neighbours_A": {"Co": [2.34, 2.36, 2.37, 2.5], "Si": [2.65, 2.69, 2.7, 2.76, 2.78, 2.8]}, "guest_Voronoi_volume_A3": 14.4, "largest_move_of_the_host_A": 0.28, "guest_Bader_charge_e": 1.42, "guest_Hirshfeld_moment_muB": 0.0, "segregation_energy_eV": -0.58}, "PBEsol": {"guest_Hirshfeld_moment_muB": 0.0}, "RPBE": {"guest_Hirshfeld_moment_muB": 0.0}}, {"form": "off its site, 2.8 Å from the plane, with one Si site left empty 1.8 Å away", "such_places_per_nm2": 1.17, "r²SCAN": {"site_without_the_guest": {"neighbours": "3 Co at a mean 2.23 Å, 3 Si at a mean 2.59 Å and 3 Ta at a mean 2.76 Å", "Voronoi_volume_A3": 13.0}, "guest_off_that_site_A": 1.83, "guest_to_neighbours_A": {"Si": [2.46, 2.51, 2.53, 2.59, 2.61, 2.68, 2.76], "Co": [2.63, 2.66, 2.7, 2.73, 2.85, 2.95]}, "guest_Voronoi_volume_A3": 13.4, "largest_move_of_the_host_A": 1.53, "guest_Bader_charge_e": 1.38, "guest_Hirshfeld_moment_muB": 0.0, "segregation_energy_eV": -0.41}}, {"form": "in place of Si, 2.5 Å from the plane", "such_places_per_nm2": 1.17, "r²SCAN": {"site_without_the_guest": {"neighbours": "4 Co at a mean 2.34 Å and 6 Si at a mean 2.61 Å", "Voronoi_volume_A3": 13.1}, "guest_off_that_site_A": 0.47, "guest_to_neighbours_A": {"Co": [2.35, 2.35, 2.38, 2.48], "Si": [2.65, 2.68, 2.68, 2.75, 2.76, 2.81]}, "guest_Voronoi_volume_A3": 14.3, "largest_move_of_the_host_A": 0.79, "guest_Bader_charge_e": 1.42, "guest_Hirshfeld_moment_muB": 0.0, "segregation_energy_eV": -0.41}}, {"form": "in place of Si, 2.5 Å from the plane", "such_places_per_nm2": 1.17, "r²SCAN": {"site_without_the_guest": {"neighbours": "4 Co at a mean 2.36 Å and 6 Si at a mean 2.60 Å", "Voronoi_volume_A3": 13.1}, "guest_to_neighbours_A": {"Co": [2.28, 2.33, 2.48, 2.52], "Si": [2.51, 2.59, 2.6, 2.65, 2.69, 2.73]}, "guest_Voronoi_volume_A3": 13.8, "largest_move_of_the_host_A": 0.09, "guest_Bader_charge_e": 1.42, "guest_Hirshfeld_moment_muB": 0.0, "segregation_energy_eV": -0.26}}, {"form": "in place of Si, 2.5 Å from the plane", "such_places_per_nm2": 1.17, "r²SCAN": {"site_without_the_guest": {"neighbours": "4 Co at a mean 2.35 Å and 6 Si at a mean 2.60 Å", "Voronoi_volume_A3": 13.1}, "guest_to_neighbours_A": {"Co": [2.27, 2.34, 2.42, 2.51], "Si": [2.53, 2.58, 2.65, 2.67, 2.71, 2.72]}, "guest_Voronoi_volume_A3": 13.7, "largest_move_of_the_host_A": 0.1, "guest_Bader_charge_e": 1.41, "guest_Hirshfeld_moment_muB": 0.0, "segregation_energy_eV": -0.22}}, {"form": "off its site, 2.8 Å from the plane, with one Si site (the tightest) left empty 1.8 Å away", "such_places_per_nm2": 1.17, "r²SCAN": {"site_without_the_guest": {"neighbours": "3 Co at a mean 2.20 Å, 3 Si at a mean 2.57 Å and 3 Ta at a mean 2.72 Å", "Voronoi_volume_A3": 12.6}, "guest_off_that_site_A": 1.8, "guest_to_neighbours_A": {"Si": [2.44, 2.5, 2.55, 2.6, 2.61, 2.68, 2.77], "Co": [2.58, 2.65, 2.71, 2.72, 2.83, 3.0]}, "guest_Voronoi_volume_A3": 13.3, "largest_move_of_the_host_A": 1.55, "guest_Bader_charge_e": 1.38, "guest_Hirshfeld_moment_muB": 0.0, "segregation_energy_eV": -0.02}}, {"form": "in place of Si, 1.0 Å from the plane (the roomiest site)", "such_places_per_nm2": 1.17, "r²SCAN": {"site_without_the_guest": {"neighbours": "3 Co at a mean 2.28 Å, 3 Si at a mean 2.64 Å and 3 Ta at a mean 2.70 Å", "Voronoi_volume_A3": 14.0}, "guest_to_neighbours_A": {"Co": [2.23, 2.31, 2.36], "Si": [2.63, 2.64, 2.7], "Ta": [2.66, 2.86, 2.92]}, "guest_Voronoi_volume_A3": 14.8, "largest_move_of_the_host_A": 0.11, "guest_Bader_charge_e": 1.18, "guest_Hirshfeld_moment_muB": 0.0, "segregation_energy_eV": 1.31}}], "lowest_form": {"segregation_energy_eV": {"r²SCAN": -0.58, "PBEsol": -0.57, "RPBE": -0.55}, "agreement": "The methods agree on the sign. In r²SCAN, PBEsol and RPBE the interface binds the guest. They span 0.03 eV, or 5% of the largest."}, "cohesion": {"method": "The cell is parted between its two materials by 13 Å of vacuum, with a dipole correction, and relaxed. The change in the work of separation is the guest's energy on the faces less that in its lowest form at the interface (Rice and Wang's measure), so a positive one strengthens it and a negative one embrittles it. This is ideal brittle parting, with no plasticity, and it matters only as far as the guest gathers there. r²SCAN relaxed 7 forms on the faces, all but one from the potential. The two materials stay joined at the cell's second interface.", "lab_check": "This sort missed its lab check, of the sign of a guest's effect on adhesion. With the guest in the lowest form that counted on either face, r²SCAN (in some cases r²SCAN+rVV10) had the right sign in 12 of 13 cases where it lowers a measured adhesion, and in 6 of 11 where it raises one (3 of 11 before we found values on oxides' faces unsound, and stopped counting them). With the guest kept on the wire's face those were 9 of 13 and 9 of 11. Most of the measurements are loose, and a bare face can be far more reactive than a real one.", "with_the_guest_on_the_face_of_the_wire": {"form": "in place of Si, 2.9 Å beneath the outermost plane of the face of CoSi2", "r²SCAN": {"site_without_the_guest": {"neighbours": "4 Co at a mean 2.31 Å and 6 Si at a mean 2.65 Å", "Voronoi_volume_A3": 13.4}, "guest_to_neighbours_A": {"Co": [2.33, 2.36, 2.36, 2.37], "Si": [2.67, 2.67, 2.67, 2.71, 2.71, 2.71]}, "guest_Voronoi_volume_A3": 14.1, "largest_move_of_the_host_A": 0.11, "guest_Bader_charge_e": 1.43, "guest_Hirshfeld_moment_muB": 0.0, "change_in_work_function_eV": 0.0, "segregation_energy_eV": -0.28}, "PBEsol": {"guest_Hirshfeld_moment_muB": 0.0}, "RPBE": {"guest_Hirshfeld_moment_muB": 0.0}, "change_in_work_of_separation_eV_per_guest": {"r²SCAN": 0.29, "PBEsol": 0.32, "RPBE": 0.33}, "at_this_coverage": {"r²SCAN": {"J_m2": 0.05, "percent_of_the_clean_work": 1.4}}, "agreement": "The methods agree on the sign. In r²SCAN, PBEsol and RPBE it raises the work of separation of the interface. They span 0.04 eV, or 12% of the largest."}, "with_the_guest_on_the_face_of_the_other_material": {"form": "2.1 Å beyond the outermost plane of the face of TaN, with one Si site left empty on the other face", "r²SCAN": {"site_without_the_guest": {"neighbours": "3 Co at a mean 2.27 Å and 3 Si at a mean 2.59 Å"}, "guest_to_neighbours_A": {"Ta": [2.72, 2.72, 2.72]}, "largest_move_of_the_host_A": 0.07, "guest_Hirshfeld_moment_muB": 1.76, "change_in_work_function_eV": -1.23, "segregation_energy_eV": 1.38}, "PBEsol": {"guest_Hirshfeld_moment_muB": 1.6}, "RPBE": {"guest_Hirshfeld_moment_muB": 1.64}, "change_in_work_of_separation_eV_per_guest": {"r²SCAN": 1.96, "PBEsol": 2.61, "RPBE": 2.05}, "at_this_coverage": {"r²SCAN": {"J_m2": 0.37, "percent_of_the_clean_work": 9.5}}, "agreement": "The methods agree on the sign. In r²SCAN, PBEsol and RPBE it raises the work of this parting, which isn't the easiest. They span 0.65 eV, or 25% of the largest."}, "notes_on_the_results": {"doubts": ["The clean CoSi2 parts more easily within itself, so this isn't where the joint would break, and its own atoms may also gain by staying on the other face."]}}, "structure": {"about": "The lowest form at the interface, relaxed in r²SCAN, in Å, from the guest outwards. The interface is normal to z.", "cell": [[9.396, 3.255, 0.0], [-7.517, 6.51, 0.0], [-0.164, 0.915, 26.537]], "atoms": "Ti 0.00 0.00 0.00; Co -0.13 2.20 0.78; Co 1.99 -0.99 0.80; Co -1.85 -1.25 0.78; Co 0.00 -0.04 -2.50; Si 0.12 -2.39 1.12; Si 2.07 1.37 1.03; Si -2.21 1.04 1.15; Si -0.03 2.12 -1.77; Si 1.87 -1.10 -1.75; Si -1.84 -1.14 -1.77; Ta -0.17 -1.33 3.29; Si -3.66 -0.08 -0.45; Ta -1.04 1.33 3.30; Si 1.76 3.27 -0.38; Si 3.73 0.01 -0.37; Si 1.84 -3.26 -0.35; Ta 1.67 0.71 3.31; Si -1.92 3.23 -0.36; Si -1.94 -3.28 -0.30; Si 1.85 1.02 -3.38; Si -1.84 1.05 -3.40; Si -0.04 -2.20 -3.37; Co -3.83 2.11 0.16; Co 3.78 2.29 0.15; Ta -2.97 -0.84 3.23; Co -0.11 -4.45 0.58; Si -0.17 4.37 1.05; Si -3.89 -2.05 1.07; Co 1.84 3.21 -2.62; Co -1.85 3.25 -2.61; Co 1.84 -3.28 -2.59; Co 3.75 -0.09 -2.63; Co -3.71 -0.08 -2.70; Co -1.91 -3.30 -2.57; Si 3.77 -2.39 1.11; Ta 2.60 -1.95 3.30; Si -0.03 -4.38 -1.83; Si -3.75 2.11 -2.04; Si 3.76 2.11 -2.04; Ta 0.84 3.45 3.21; N 0.14 0.23 4.78; Si 0.00 -0.07 -4.87; Ta -2.03 -3.54 3.03; Ta 0.77 -4.13 3.19; N -1.75 -1.94 4.67; Ta -3.91 1.87 3.13; N 1.06 -2.50 4.72; N -2.67 0.79 4.68; Si 0.00 4.31 -3.41; Ta 4.51 0.17 3.19; Si 3.74 -2.23 -3.41; Si -3.76 -2.26 -3.42; N -0.76 2.95 4.69; N 2.96 -0.34 4.74; N 2.05 2.38 4.71; Co 5.53 -1.02 0.68; Si -5.60 1.12 1.10; Si 5.61 -1.12 -1.79; Co 1.87 1.00 -5.68; Co -1.87 1.01 -5.69; Co -0.01 -2.23 -5.67; Si 1.87 3.18 -4.93; Si -1.88 3.19 -4.93; Si 3.75 -0.08 -4.94; Si -1.88 -3.32 -4.91; Si 1.87 -3.33 -4.92; Si -3.77 -0.08 -4.98; Ta -0.17 -1.41 6.15; Ta -1.11 1.32 6.16; Ta 1.72 0.77 6.17; N -0.79 -4.65 4.63; Ta -5.79 -0.40 3.18; N -4.54 -1.43 4.67; Si -5.66 1.04 -3.41; Si 0.00 2.09 -6.45; N 3.92 -3.02 4.66; Ta 5.51 -2.47 3.15; Si 1.87 -1.17 -6.47; Si -1.88 -1.17 -6.47; Ta -2.99 -0.86 6.13; Ta 2.66 -1.95 6.15; Ta 0.78 3.49 6.13; Co 0.00 4.27 -5.70; Co 3.75 -2.26 -5.70; Co -3.76 -2.25 -5.70; N -5.48 1.29 4.64; Ta -2.04 -3.57 6.08; N 5.79 -0.86 4.61; Ta -3.92 1.85 6.11; Ta -2.04 4.03 6.11; N 0.15 0.23 7.60; Ta 4.54 0.22 6.13; Si -3.77 2.08 -6.46; Si 3.74 2.09 -6.47; Si -0.01 -4.40 -6.47; N -1.74 -1.94 7.57; N 1.09 -2.49 7.58; N -2.68 0.78 7.58; Co -5.66 1.01 -5.70; N 2.98 -0.31 7.59; N -0.79 2.96 7.59; N 2.04 2.41 7.60; Si -1.88 0.98 -7.98; Si 1.90 0.96 -7.98; Si -0.01 -2.27 -7.98; Ta -5.79 -0.32 6.13; Si 5.63 -1.17 -6.45; N -4.55 -1.40 7.59; Co 0.03 2.05 -8.75; Si 0.00 4.25 -7.98; Co 1.87 -1.20 -8.79; Co -1.88 -1.19 -8.79; N -3.60 3.48 7.58; Si 3.75 -2.27 -7.98; Si -3.76 -2.24 -7.99; Ta -0.16 -1.40 9.02; Ta -1.10 1.33 9.03; Ta 1.73 0.78 9.05; Ta -6.74 2.39 6.12; N -5.49 1.31 7.59; Ta -2.99 -0.84 9.04; Si 0.01 -0.11 -9.56; N 5.79 -0.86 7.57; Ta 2.66 -1.94 9.03; Ta 0.78 3.49 9.05; Co -3.79 2.04 -8.76; Co 3.75 2.06 -8.79; Si -5.67 0.97 -7.98; Co -0.01 -4.43 -8.79; Ta -2.05 -3.57 9.01; Ta -3.93 1.86 9.04; Si -1.88 3.15 -9.35; Ta -2.04 4.03 9.04; Ta 4.54 0.24 9.05; Si 1.88 3.16 -9.55; Si 3.75 -0.10 -9.55; Si -3.76 -0.12 -9.55; Si -1.89 -3.35 -9.56; Si 1.87 -3.37 -9.56; N 0.17 0.23 10.44; Co 5.63 -1.15 -8.76; N -1.74 -1.92 10.43; N 1.08 -2.49 10.44; Ta -5.80 -0.31 9.09; N -2.66 0.80 10.47; N 2.99 -0.33 10.47; N -0.78 2.96 10.49; N 2.04 2.40 10.54; Si 0.02 2.04 -11.00; Si -1.90 -1.17 -11.04; Si 1.92 -1.22 -11.04; N -8.31 1.86 7.57; Ta -6.75 2.39 9.03; N -4.54 -1.38 10.53; N -3.60 3.48 10.48; Si -3.78 2.02 -11.01; Si 3.76 2.04 -11.04; Si -0.03 -4.50 -11.04; N -5.50 1.32 10.53; N 5.78 -0.85 10.48; Ta -1.02 1.33 11.89; Ta -0.16 -1.39 11.94; Co 0.01 -0.13 -12.03; Ta 1.72 0.74 11.95; Co -1.88 3.13 -11.54; Ta -2.95 -0.82 11.94; Ta 2.62 -2.01 11.89; Si -0.01 -2.29 -12.14; Si 5.62 -1.18 -11.01; Ta 0.80 3.54 11.98; Co 3.67 -0.12 -11.97; Co 1.93 3.20 -11.97; Co -3.72 -0.21 -11.98; Ta -2.09 -3.49 11.88; Si 1.84 1.09 -12.44; Co -1.88 -3.37 -12.05; Co 1.86 -3.39 -12.05; Si -1.93 1.12 -12.47; Ta -3.89 1.83 11.97; Ta 4.49 0.23 11.97; Ta -2.04 4.04 12.03; Si -3.86 -2.39 -12.44; Si 3.91 -2.34 -12.47; Ta -5.80 -0.30 12.19; N -8.33 1.86 10.46; Si -5.51 0.92 -12.44; Ta -6.78 2.42 11.93; Si 7.40 -2.42 -12.47"}, "run_times": ["relaxations with the learned potential PET-MAD, which propose the guest's sites, 3 runs (96 to 189 atoms): 52 to 887 s each on 16 vCPUs (AMD EPYC, Intel Xeon).", "r²SCAN relaxation, 15 runs (96 to 189 atoms): 70 to 2,324 s each on 8 vCPUs (AMD EPYC, Intel Xeon).", "r²SCAN single point, with a search for lower electronic states, in the DFT code, 2 runs (96 atoms): 477 to 565 s each on 8 vCPUs (AMD EPYC).", "PBEsol stresses of the perfect crystal, for its lattice, in the DFT code (3 atoms): 6 s on 16 vCPUs (AMD EPYC).", "PBEsol single point, with a search for lower electronic states, in the DFT code, 2 runs (96 atoms): 275 to 287 s each on 8 vCPUs (AMD EPYC, Intel Xeon).", "RPBE stresses of the perfect crystal, for its lattice, in the DFT code (3 atoms): 6 s on 16 vCPUs (AMD EPYC).", "RPBE single point, with a search for lower electronic states, in the DFT code, 2 runs (96 atoms): 215 to 225 s each on 8 vCPUs (AMD EPYC).", "r²SCAN single point, with a search for lower electronic states, in the DFT code, 2 runs (189 atoms): 69 to 684 s each on one H200.", "r²SCAN single point, with a search for lower electronic states, in the DFT code, 12 runs (189 atoms): 69 to 640 s each on one H100.", "PBEsol single point, with a search for lower electronic states, in the DFT code, 4 runs (189 atoms): 32 to 54 s each on one H100.", "PBEsol single point, with a search for lower electronic states, in the DFT code, 2 runs (189 atoms): 41 to 43 s each on one H200.", "RPBE single point, with a search for lower electronic states, in the DFT code, 4 runs (189 atoms): 33 to 56 s each on one H100.", "RPBE single point, with a search for lower electronic states, in the DFT code, 2 runs (189 atoms): 30 to 46 s each on one H200.", "r²SCAN relaxation (189 atoms): 21 s on one H200.", "r²SCAN relaxation, 10 runs (189 atoms): 18 to 38 s each on one H100."]}